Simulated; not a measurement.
{"formula": "Ba4Sn2O", "space_group": "P2_1/m", "property": "lattice thermal conductivity", "of": {"temperature_K": 600}, "method": {"name": "the phonons' Boltzmann equation by relaxation times, with three-phonon and isotope scattering but none by electrons, and wave-like tunnelling between branches, on forces from r²SCAN", "program": "The DFT code and phono3py 4.13, with our own scripts for the force constants", "known_error": "In our tests near 300 K, some in PBEsol, crystals that were too anharmonic for this method or had imaginary modes came out at 0.3 to 4 times the measured value."}, "notes": ["The crystal is taken as perfectly ordered, and any mixing of its elements on one kind of site, as in a solid solution, would usually lower the conductivity, and greatly if their masses differ widely.", "In r²SCAN the crystal has no gap, or one of under 0.1 eV. Heat that electrons carry, which is most of a good metal's, is left out, and so is their scattering of phonons. In our test, InAs, InSb and black phosphorus, whose calculated gaps are under 0.1 eV, came within 13% of their measured conductivities. Cu, TiC and θ-TaN came within 15% of the lattice's part in published calculations that have that scattering, but W was 4 times as high. Al was about 2 to 3.5 times as high as published even without it. TiN, HfN, TaC and NbC, which were checked for their high values, were 4 to 9 times as high as published lattice parts.", "An element's sites are numbered in the order in which the structure lists them.", "The supercells' electrons are smeared by 0.2 eV, which weakens any anomaly that comes from the Fermi surface.", "Wavevectors q are in the reciprocal axes of the conventional cell.", "The values leave out spin–orbit coupling."], "caution": "Some of these results are doubtful; see the notes after them.", "values": {"conductivity_W_per_m_K": null}, "structure": {"cell": {"a": 8.376, "b": 7.612, "c": 8.923, "beta": 104.19}, "sites": [["Ba", "2e", 0.076, 0.25, 0.377], ["Ba", "2e", 0.5858, 0.25, 0.4387], ["Ba", "4f", 0.2723, 0.0026, 0.0656], ["Sn", "2e", 0.3591, 0.25, 0.7425], ["Sn", "2e", 0.9981, 0.25, 0.7585], ["O", "2e", 0.3152, 0.25, 0.2511]], "relaxed_in": "r²SCAN", "starting_structure": "a calculated one from the Alexandria database"}, "ground_state": {"method": "r²SCAN", "program": "dft", "energy_above_hull_meV_per_atom": 90, "magnetic_order": "none"}, "notes_on_the_results": {"notes": ["The conductivity isn't settled, since the fitted force constants give imaginary phonons, among them one of 3i cm⁻¹ at q = (5/12, 0, −1/4) (in the Brillouin zone of P2_1/m), moving the atoms mostly along b, with 80% of its kinetic energy on Ba (44% on Ba2 and 18% on Ba1) and 18% on Sn (11% on Sn1), which may be the fit's error or a real instability.", "With the imaginary modes simply left out, phono3py gives 0.31 W/(m K) at 600 K, as a mean over directions, with principal values from 0.28 to 0.35. That is by relaxation times and tunnelling, and without four-phonon scattering. It may be far off, and counts as no value. In our test in DFT, five real crystals with modes of up to 110i cm⁻¹ came out at 0.3 to 1.9 times their measured conductivities.", "Its harmonic spectrum, by frozen waves, leaves it unsettled whether any mode is imaginary. The lowest came out at 6i cm⁻¹ at q = (1/2, 0, 0).", "The remaining notes are on the crystal's structure and ground state.", "The ground state's bands, in r²SCAN, touch or overlap only slightly, and that functional can close a real gap."]}, "run_times": {"this_property": ["Drawing of randomly displaced supercells: 1 s on 4 vCPUs (AMD EPYC).", "r²SCAN single point, 104 runs: from 24 s (42 atoms, 12 k-points) to 1.8 min (70 atoms, 24 k-points) on 16 vCPUs (AMD EPYC), summing to 94 min.", "phono3py, harmonic phonons, after a fit of force constants to given forces (14 atoms, 567 q-points): 91 s on 16 vCPUs (AMD EPYC).", "phono3py, phonon Boltzmann transport by relaxation times with three-phonon scattering, after a fit of force constants to given forces (14 atoms, 567 q-points): 3.8 min on 16 vCPUs (AMD EPYC).", "Together these used 26 vCPU-hours."]}}